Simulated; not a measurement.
{"formula": "BaO2", "space_group": "I4/mmm", "property": "barrier to an ion's migration", "of": {"ion": "Ba", "charge": 2, "mechanism": "vacancy", "path": "the easiest that leads in all three directions"}, "method": {"name": "r²SCAN in a supercell, on paths from nudged elastic bands in the learned potential PET-MAD", "program": "The DFT code, with UPET 0.3.1 and ASE 3.30 for the paths", "known_error": "For doubly charged ions in crystals without moments we have compared only four barriers with measurements, which plain r²SCAN missed by 0.1 to 0.3 eV, three of them too low."}, "notes": ["The barrier is the least energy, above the lowest form of one isolated vacancy, at which the hops that were found join into one network in three directions. The energy to make the vacancy, its binding to other defects, and zero-point motion are left out.", "The supercell has 48 atoms and repeats every 10.3 Å, with the crystal's lattice held. The vacancy is made by removing Ba²⁺, against a uniform background charge, so no polaron goes with it.", "The potential's own values and the size corrections come from structures that the learned potential PET-MAD relaxed and DFT didn't. The potential was trained on r²SCAN, and has no notion of charge.", "Each energy has its own size correction, for the strain between the defect and its periodic copies, which the potential finds in a cell of 288 atoms. By a sum over point charges, the charge's interaction with its copies makes the barrier too high by about 1.5 eV divided by the static permittivity, which wasn't calculated.", "Fixed settings of the search for hops, unless a run says otherwise: BFGS relaxes the defect's forms to 0.015 eV/Å or for 150 steps, whichever comes first. A band starts with 5 to 9 images between its ends, and has springs of 1 eV/Å² and the improved tangent. FIRE moves it to 0.3 eV/Å or for 25 steps, and then, with its top image climbing and looser limits for the others, to 0.04 eV/Å or for 80 steps. A band that passes a resting place is split there. A top image that hasn't settled is then moved on its own, by BFGS. A hop is given up if its ends relax to other places, if over 0.12 eV/Å is left on its top image, or if an atom jumps over 2.2 Å between images. In a larger cell BFGS relaxes each form and saddle to 0.01 eV/Å or for 110 steps, with a saddle kept from moving along its band. Any band still running 120 minutes into the search is stopped, and so is any relaxation at 180 minutes.", "Fixed settings of DFT's correction of a hop: it takes up to 10 quasi-Newton steps, which start from the potential's force constants and move no atom over 0.2 Å. They end once the next is predicted to change the energy by under 0.02 eV, or 0.06 after the last that is allowed, and that change is added. A saddle whose first forces reach 0.15 eV/Å (rms) is also tested by a step off it, if any step is left.", "The remaining notes are on the crystal's structure and ground state.", "The gap in r²SCAN is typically 20 to 30% too narrow, by our tests."], "caution": "Some of these results are doubtful; see the notes after them.", "structure": {"cell": {"a": 3.81, "c": 6.858}, "sites": [["Ba", "2a", 0, 0, 0], ["O", "4e", 0, 0, 0.3921]], "relaxed_in": "r²SCAN", "starting_structure": "a measured one from the Crystallography Open Database"}, "values": {"barrier_in_all_three_directions_eV": 2.03, "hops_calculated_in_DFT": [{"between": "two Ba sites", "length_Å": 4.36, "direction": "along ⟨111⟩", "saddle_above_the_lowest_form_eV": 2.03}], "neighbours_of_the_moving_ion": {"at_the_limiting_saddle": "4 O at 2.54 to 2.59 Å, 4 more O at 3.01 Å and 4 Ba at 3.57 Å", "nearest_other_atom_there": "O at 3.95 Å", "nearest_O_there_had_they_not_moved": "2.80 Å", "nearest_O_when_it_is_on_its_lattice_site": "10 at 2.69 to 2.79 Å"}, "size_correction_in_the_barrier_eV": -0.04, "by_the_learned_potential_alone": {"barrier_in_all_three_directions_eV": 2.16, "energies_along_the_limiting_hop_without_size_correction_eV": [0.0, 0.64, 1.44, 1.99, 2.19, 1.86, 1.29, 0.59, 0.0], "limiting_hop_bows_by_Å": 0.3}}, "ground_state": {"method": "r²SCAN", "program": "dft", "energy_above_hull_meV_per_atom": 0, "magnetic_order": "none"}, "notes_on_the_results": {"notes": ["On the potential's vacancy and saddle, r²SCAN found forces of 0.58 eV/Å (rms). Relaxing them in r²SCAN moved atoms by up to 0.07 Å. That took 1 step for the vacancy and 1 step for the saddle.", "The easiest path, which crosses the crystal in the ab plane, takes 1.24 eV, by a calculation that rests partly on structures which only the potential relaxed.", "In the supercell the potential has 1.53 eV for the saddle that limits its own easiest path, and on the same structures, with no atom moved, a second potential, PET-OMat, has 1.46 eV.", "The search follows a limited number of forms and hops, and can miss a lower path. Of 3 candidate hops, 2 were followed to a saddle.", "The remaining notes are on the crystal's structure and ground state.", "Learned potentials relaxed some other structures of this formula and put them higher, and DFT didn't calculate them, so one may still be lower."]}, "run_times": {"this_property": ["The learned potential PET-MAD, relaxations and nudged elastic bands for a vacancy's hops (47 atoms, at least 2 paths, minima and saddles relaxed again with 287 atoms): 2.8 min on 16 vCPUs (AMD EPYC).", "The learned potential PET-MAD, finite-difference Hessian to precondition DFT's steps, 2 runs (47 atoms): 25 to 69 s each on 4 vCPUs.", "r²SCAN single point, 5 runs (47 atoms, 1 k-point, charged cell): 6 to 23 s each on 4 vCPUs, summing to 49 s.", "Together these used 54 vCPU-minutes."]}}